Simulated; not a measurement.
{"formula": "AgIn5S8", "space_group": "F-43m", "property": "point defect", "of": {"defect": "S vacancy", "site": ["S", "16e", 0.8676, 0.8676, 0.8676]}, "method": {"name": "DD-RSH-CAM supercell at one k-point, with the atoms held where r²SCAN left them after a search in PBEsol, and corrected for its size", "program": "VASP 6.6.1, with our DFT code for the band gap and the permittivities, and pydefect 0.10.1 for the correction", "known_error": "Seven anion vacancies' levels were 0.2 eV from measured ones on average."}, "notes": ["Those differ slightly, which adds to the error of any difference between the runs, and can by itself fail a check.", "A shallow level's depth isn't the hybrid's own, since the model takes its mass and permittivity from the study in r²SCAN.", "The remaining notes are on the crystal's structure and ground state.", "r²SCAN puts Cu's and Ag's filled d levels too high, so such a compound's gap is typically 0.6 to 1.1 eV too narrow, and can close."], "caution": "Some of these results are doubtful; see the notes after them.", "values": {"host_band_gap_eV": 1.28, "stable_charges": [2, 1, 0], "further_charges_may_be_stable": true, "transition_levels": [{"charges": "+2/+1", "above_valence_band_eV": 1.24, "below_conduction_band_eV": 0.05, "kind": "shallow donor"}, {"charges": "+1/0", "above_valence_band_eV": 1.27, "below_conduction_band_eV": 0.01, "kind": "shallow donor"}]}, "structure": {"cell": {"a": 10.882}, "sites": [["Ag", "4a", 0, 0, 0], ["In", "4c", 0.25, 0.25, 0.25], ["In", "16e", 0.6309, 0.6309, 0.6309], ["S", "16e", 0.3839, 0.3839, 0.3839], ["S", "16e", 0.8676, 0.8676, 0.8676]], "relaxed_in": "r²SCAN", "starting_structure": "a calculated one from the Materials Project"}, "ground_state": {"method": "r²SCAN", "program": "our DFT code", "energy_above_hull_meV_per_atom": 0, "magnetic_order": "none"}, "notes_on_the_results": {"notes": ["Charges from +2 to 0 were calculated, in a supercell of 56 atoms whose images lie 10.9 Å apart. There, at one mean-value k-point, away from Γ, VASP relaxed seven defect structures with PBEsol, and then, with r²SCAN, the best at each charge that the defect held. A relaxation stops, often at its first step in the second functional, once it is predicted to gain under 4 meV more in the first or 8 meV in the second, and that gain is counted. One that runs out of steps may have up to 50 meV left. The size correction (after Kumagai and Oba) uses a static permittivity of 12.8, from our DFT code's perturbation theory with r²SCAN. That functional gives this crystal a direct gap of only 0.51 eV, so the permittivity is a rough one, from a coarse k-mesh that avoids the points of high symmetry. Of two sites it is on the one that is lowest at a charge of +2, by 0.05 eV in PBEsol. Its other charges were started only there, and on another site its levels may differ.", "VASP then ran DD-RSH-CAM on two of the defect's structures and on the perfect cell, with the atoms held. Those are the states that were stable in r²SCAN or might become so, and the hybrid hasn't tested any other charge. The valence-band top is the perfect cell's highest level, moved by r²SCAN's step from its k-point to the true top, and the gap of 1.3 eV is DD-RSH-CAM's by our DFT code. DD-RSH-CAM's share of exact exchange falls from 100% at short range to 14% at long range, which is the inverse of the crystal's electronic permittivity, and is half way between at 0.4 Å.", "As the Fermi level rises through the gap, the defect's charge goes from +2 to +1, then 0. (+2/+1) is shallow: no deeper state of its electron was found, and a hydrogen-like model with a calculated band mass of 0.14 free-electron masses binds it by roughly 0.046 eV. (+1/0) is shallow: no deeper state of its electron was found, and a hydrogen-like model with a calculated band mass of 0.14 free-electron masses binds it by roughly 0.011 eV. No negative state was found to be stable in the gap.", "Counting from the valence-band top, the study from r²SCAN's energies, in HSE06's gap of 0.9 eV, has (+2/+1) shallow, about 0.046 eV from the conduction-band bottom by a hydrogen-like model; (+1/0) shallow, about 0.011 eV from the conduction-band bottom by a hydrogen-like model.", "At a charge of +2, its nearest Ag (at first 2.50 Å away) moves about 0.65 Å outwards, and its 3 nearest In (at first 2.58 Å away) move about 0.35 Å outwards.", "No run was made at a negative charge, since the search stops where PBEsol shows no level of the defect's own for more electrons, so such a state isn't ruled out.", "The remaining notes are on the crystal's structure and ground state.", "Learned potentials relaxed some other structures of this formula and put them higher, and DFT didn't calculate them, so one may still be lower."]}, "run_times": {"this_property": ["Our DFT code, r²SCAN DFPT permittivity and Born charges with their ground state (14 atoms, 5×5×5 k-mesh, further k-points of its own for the field's response): 37 s on 16 vCPUs (AMD EPYC).", "Our DFT code, RPA@r²SCAN dielectric matrix at one q-point with its ground state (14 atoms, 1 k-point, 1,344 empty bands, 150 eV screening cutoff): 24 s on 16 vCPUs (Intel Xeon).", "Our DFT code, DD-RSH-CAM single point (14 atoms, 4×4×4 k-mesh): 30 s on 16 vCPUs (AMD EPYC).", "Our DFT code, DD-RSH-CAM's screened stand-in single point with band energies (14 atoms, 4×4×4 k-mesh, bands at 1 k-point): 38 s on 16 vCPUs (AMD EPYC).", "Our DFT code, r²SCAN single point (14 atoms, 3×3×3 k-mesh): 5 s on 4 vCPUs (AMD EPYC 9R45).", "Our DFT code, HSE06 single point with band energies (14 atoms, 4×4×4 k-mesh, bands at 1 k-point): 77 s on 16 vCPUs (Intel Xeon).", "Our DFT code, HSE06 single point (14 atoms, 4×4×4 k-mesh): 43 s on 16 vCPUs (Intel Xeon).", "Our DFT code, r²SCAN single point with band energies (14 atoms, 4×4×4 k-mesh, bands at 4 k-points): 20 s on 4 vCPUs (Intel Xeon).", "Our DFT code, r²SCAN DFPT permittivity and Born charges with their ground state (14 atoms, 3×3×3 k-mesh): 5.4 min on 4 vCPUs (Intel Xeon).", "Our DFT code, r²SCAN DFPT Γ-point phonons with their ground state (14 atoms, 3×3×3 k-mesh): 10 min on 16 vCPUs (Intel Xeon).", "pydefect, finite-size charge corrections, 8 runs: 2 s each on 4 vCPUs, summing to 16 s.", "Its runs, timed or not, include those on the perfect crystal, and the semilocal search for the defect's structures."]}}